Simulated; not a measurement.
{"series": "The intrinsic stacking fault on (1 1 1) in fcc Cu(1−x)Zn(x)", "what_changes": "the composition", "about": "These values are gathered from the members' own records, and the series may have further members that aren't given here. A pair of members is compared in the methods that have both. The methods disagree on it if two put it in opposite orders, each by more than any stated margin, and it's otherwise too close to tell if one is within that margin. Signs are counted likewise. A percentage is null where the mean size is within the margin. Agreement between methods doesn't show that they're right.", "quantities": [{"quantity": "the fault's energy, in mJ/m²", "methods_and_checks": ["r²SCAN relaxed a member in the DFT code, with plane waves and PAW, and any other functional is a single point on that structure, scaled to its own volume but for HSE06 and TASK. The changes from the pure host missed their check against six measured alloys, of Cu, Ag, Ni and Ge. All fell, as measured, but five fell too far, and the median error was 91% (19 mJ/m²). In Cu that can take the energy below zero, where the measured ones stay positive. The one semiconductor was GeSi, whose measured change is within its own error. Real alloys needn't be random."], "members": [{"member": "x = 0", "r2SCAN": 48.1, "PBEsol": 46.1, "RPBE": 36.2}, {"member": "x = 0.083", "note": "Its 3 quasirandom cells span 0.2 mJ/m².", "r2SCAN": 28.8, "PBEsol": 24.3, "RPBE": 24.8}, {"member": "x = 0.167", "note": "Its 3 quasirandom cells span 1.2 mJ/m².", "r2SCAN": 6.7, "PBEsol": 2.9, "RPBE": 7.8}, {"member": "x = 0.25", "note": "Its 3 quasirandom cells span 2.0 mJ/m².", "r2SCAN": -5.9, "PBEsol": -9.6, "RPBE": -1.5}, {"member": "x = 0.333", "note": "Its 3 quasirandom cells span 1.7 mJ/m².", "r2SCAN": -9.8, "PBEsol": -14.0, "RPBE": 1.7}], "agreement": {"margin": 3.0, "all methods": {"on_each_member's_sign": {"agree": 2, "disagree": 0, "too_close_to_tell": 3}, "on_each_pair's_order": {"agree": 9, "disagree": 1}}, "PBEsol against r2SCAN": {"on_each_member's_sign": {"agree": 4, "disagree": 0, "too_close_to_tell": 1}, "on_each_pair's_order": {"agree": 10, "disagree": 0}, "mean_difference": -3.64, "mean_absolute_difference_as_percent_of_the_mean_size": 18.3, "mean_absolute_difference_in_changes_between_members_as_percent_of_their_mean_size": 3.7}, "RPBE against r2SCAN": {"on_each_member's_sign": {"agree": 3, "disagree": 0, "too_close_to_tell": 2}, "on_each_pair's_order": {"agree": 9, "disagree": 1}, "mean_difference": 0.22, "mean_absolute_difference_as_percent_of_the_mean_size": 33.1, "mean_absolute_difference_in_changes_between_members_as_percent_of_their_mean_size": 36.7}}}]}